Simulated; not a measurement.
{"fragment": "SiH3CH3", "formula": "SiCH6", "covered_by": "C6H6*, 3 in the cell, or 1.7 a nm²", "abbreviations": {"C6H6": "benzene, C6H6"}, "face": "C54-TiSi₂(111)", "about": "Part of a network of reactions for the thermal atomic layer deposition of TiSi2 on itself. The slab was cut from the crystal at rev-vdW-DF2's lattice (a = 4.805, b = 8.267, c = 8.541 Å), and is 6.9 Å thick, with its lowest 42% of atoms held and Si outermost. In rev-vdW-DF2 it had the lowest surface energy of 26 endings of 9 low-index faces that aren't polar, each in its smallest cell, at chemical potentials midway between those of the film's equilibria with its two neighbouring solids. In rev-vdW-DF2's tests of this slab with Cl, CO and an adatom, a finer k-mesh than the energies' moved an energy of adsorption by up to 0.01 eV (1.1%), a wider cell (where the site was the same) by 0.006 eV (0.5%), and more held layers by 0.04 eV (3.5%), where the percentages are of those energies' mean size. The film is taken to be this form of the crystal, though it may grow in another, or be amorphous.", "method": "Plane-wave PAW DFT in our DFT code. rev-vdW-DF2 made the structures and vibrations, from starts that learned potentials proposed, and r²SCAN+rVV10, optB88-vdW and RPBE are single points on those structures. optB88-vdW is close kin to rev-vdW-DF2, so their agreement shows little. RPBE has no dispersion, so it binds large fragments too weakly, to the slab and to each other. A star marks what is adsorbed. Energies are electronic, with no zero-point energy unless they say so. PET-MAD ran with D3 dispersion. The slab is Ti32Si64, with its lowest 40 atoms held, in a cell of 1.82 nm² by 25 Å, with a dipole correction. Its k-mesh is 2×2 shifted for structures and 2×2 shifted for energies, which are extrapolated from a Gaussian smearing of 0.2 eV. Each energy had a search for lower electronic states. rev-vdW-DF2's also tested for a magnet, and the other methods have spin only where it found one. In a bond or a structure the slab's atoms are marked (s) and the layer's (l), and z is from the slab's highest atom under the layer alone. Atoms count as bonded within 1.22 times the sum of their covalent radii plus 0.1 Å, and hollows of different stacking aren't told apart. Wavenumbers are with the slab held still, so by the reduced mass the stretch of a bond to one of its atoms is too low, by up to about half where that atom is much the lighter. The layer is held still too, so the stretch of a heavy atom's bond to one of its light atoms can be several times too low. The layer's copies are spectators, and whatever the equation names is added to them. Every structure has that same count, which stay whole on the slab but are arranged anew, and its energy is taken against the layer alone, as its own search arranged it, which needn't be the lowest way. What is added can squeeze the spectators into the rest of a small cell, which can cost more than on a wide face at this coverage. Only a metal atom that is added, bare or in a complex, may bond to spectators, and not if one of its ligands is their like. Any other bond to one counts as another species, and so as another step. Whether such a layer would form, or last at a process's temperature, isn't tested here.", "the_layer_alone_in_rev-vdW-DF2": {"copies_by_their_bonds": {"no bond to the slab": 3}}, "known_errors": ["Against 9 binding energies of H, O and small molecules on Ru, Rh and Ir, derived from measurements, the mean absolute error was 0.33 eV (29% of the mean size) in rev-vdW-DF2, 0.49 (43%) in r²SCAN+rVV10, 0.33 (29%) in optB88-vdW and 0.29 (25%) in RPBE. In rev-vdW-DF2, all of them were too strong. RPBE's error is mostly that of NH₃ and two alkanes, which it binds too weakly or not at all. In rev-vdW-DF2, 7 differences between them of over 0.2 eV (0.61 on average) were 25% off, and 100% had the right sign. So rev-vdW-DF2 missed our pass mark (0.2 eV and 25%, with differences under 50% off and 85% right in sign). Trends between faces are barely tested. No measured case had a halogen, a precursor or a large ligand, or was on Mo or a compound.", "That check is of clean faces. Among spectators only two values were checked, water's binding among O on Ru and CO's barrier to burning among O on Rh (with 0.44 of a layer, against the measured 0.5), and the mean absolute error was 0.18 eV (20% of the mean size) in rev-vdW-DF2, 0.33 (37%) in r²SCAN+rVV10, 0.18 (21%) in optB88-vdW and 0.27 (30%) in RPBE. These are too few for a pass.", "A lower arrangement may exist. A fragment that is no step's reactant has seldom had such a start.", "Of 161 random states and tops on covered faces, a search twice as long from another seed found one lower by over 0.1 eV for 29 (18%), by 1.12 eV at most, and only a higher one for 25. It found one for 1 of the 2 that had none.", "In 14 random cases with no spin in the narrower cells, VASP's r²SCAN+rVV10 gave the saddles' heights over their two ends within 0.008 eV of this program's on average (1.0% of their mean size), and 0.04 eV at worst."], "search": "The learned potential PET-MAD relaxed 56 starts, and then 32 changes to the lowest. The starts brought the free molecule down onto the layer or into a hole in it, or took its poses from the clean face, so a lower form may lie behind a barrier. Another learned potential relaxed the lowest again. DFT relaxed 5 of the proposed structures.", "reaction": "SiH3CH3(g) → SiH3CH3*", "its_energy_eV": {"covered": {"rev-vdW-DF2": -0.48, "r²SCAN+rVV10": -0.49, "optB88-vdW": -0.45, "RPBE": 0.27, "range": "0.76 eV, 180% of their mean size (0.04 eV without RPBE)", "signs": "differ, but only by RPBE's"}, "clean": {"rev-vdW-DF2": -0.43, "r²SCAN+rVV10": -0.45, "optB88-vdW": -0.43, "RPBE": 0.19}}, "rise_from_the_clean_face_eV": {"rev-vdW-DF2": -0.06, "r²SCAN+rVV10": -0.04, "optB88-vdW": -0.03, "RPBE": 0.08, "range": "0.14 eV, of values near zero (0.03 eV without RPBE)", "signs": "differ, but only by RPBE's"}, "in_rev-vdW-DF2": {"bonded": "Si to 1 Si and 1 Ti; H to 1 Si and 1 Ti", "bonded_on_the_clean_face": "Si to 1 Ti; H to 1 Ti", "bonds_to_the_slab_Å": {"Si5–Ti(s)": [2.78], "Si5–Si(s)": [2.83], "H7–Si(s)": [1.77], "H7–Ti(s)": [1.85]}, "own_bonds_Å": {"C1–H2": 1.1, "C1–H3": 1.1, "C1–H4": 1.1, "C1–Si5": 1.9, "Si5–H6": 1.51, "Si5–H7": 1.89, "Si5–H8": 1.51}, "bader_charge_e": -0.5, "bader_charges_e": {"C1": -0.69, "H2": 0.0, "H3": 0.01, "H4": 0.01, "Si5": 1.99, "H6": -0.66, "H7": -0.5, "H8": -0.66}, "work_function_eV": {"the_layer_alone": 4.35, "with_it": 4.39}, "wavenumbers_cm-1": "70 74 113 161 169 203 408 555 600 651 669 776 845 873 903 1217 1386 1393 1399 2017 2055 2926 3004 3013", "to_the_nearest_spectators_Å": ["H2–H(l) 2.35", "H8–H(l) 2.45", "H4–H(l) 2.53"], "structure_Å": "C1 0.00 0.00 2.54; H2 0.53 0.90 2.21; H3 0.04 -0.04 3.65; H4 -1.05 0.10 2.22; Si5 0.81 -1.56 1.84; H6 0.10 -2.75 2.43; H7 1.57 -2.64 0.48; H8 2.18 -1.60 2.47; Ti(s) 1.10 -1.54 -0.93; Si(s) -1.23 -2.06 -0.06; Si(s) 1.88 -3.89 -0.74; H(l) 1.98 2.54 3.07; H(l) 4.31 -2.80 2.74; H(l) -2.77 1.21 3.70"}, "notes": ["Some of the clean face's values are from a cell of another width.", "SiH3CH3* is bound differently on the clean face (Si to 1 Ti; H to 1 Ti), so the two faces' values are of unlike states."], "doubts": ["Some of these results are doubtful; see the notes after them."], "notes_on_the_results": {"doubts": ["In rev-vdW-DF2 1 of 5 starts of SiH3CH3* didn't stay as they were. The lowest of those became SiH2CH3* + H*, 0.01 eV below the given state, which may be short-lived."]}, "run_times": ["a search for a fragment's layers with the learned potential PET-MAD (192 atoms): 5,663 s on 16 vCPUs (AMD EPYC).", "anneals by molecular dynamics, and relaxations with a learned potential, and not DFT (132 atoms): 143 s on one shared H100.", "relaxations with a learned potential, and not DFT, 2 runs (132 to 140 atoms): 2 to 3 s each on one shared H100.", "rev-vdW-DF2 relaxation of a slab in our DFT code, 9 runs (132 to 140 atoms): 192 to 746 s each on 16 vCPUs (AMD EPYC, Intel Xeon).", "rev-vdW-DF2 single point on a slab in our DFT code, with a search for lower electronic states, 4 runs (132 to 140 atoms): 32 to 388 s each on 16 vCPUs (AMD EPYC, Intel Xeon).", "a search for a fragment's poses with the learned potential PET-MAD (104 atoms): 264 s on 16 vCPUs (AMD EPYC).", "a search for a fragment's poses among spectators with the learned potential PET-MAD (140 atoms): 451 s on 16 vCPUs (AMD EPYC).", "r²SCAN+rVV10 single point on a slab in our DFT code, with a search for lower electronic states, 2 runs (132 to 140 atoms): 112 to 161 s each on 16 vCPUs (AMD EPYC).", "optB88-vdW single point on a slab in our DFT code, with a search for lower electronic states, 2 runs (132 to 140 atoms): 32 to 52 s each on 16 vCPUs (AMD EPYC).", "RPBE single point on a slab in our DFT code, with a search for lower electronic states, 2 runs (132 to 140 atoms): 50 to 58 s each on 16 vCPUs (AMD EPYC, Intel Xeon).", "rev-vdW-DF2 force constants of an adsorbate by finite differences in our DFT code, 2 runs (140 atoms): 576 to 1,204 s each on 16 vCPUs (Intel Xeon)."]}